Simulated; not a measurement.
{"formula": "Na2O2", "space_group": "P-62m", "property": "large polarons", "method": {"name": "r²SCAN, by Fröhlich's model and Feynman's solution of it, from the band masses, the Born charges and the vibrations at Γ", "program": "dft", "known_error": "In our tests on six simple semiconductors and halides, the electrons' coupling lay within 20% of the value that follows from measurements in five (listed by Devreese, arXiv:cond-mat/0004497) and was half of it in CuCl (whose measured phonon we took from memory), and holes, edges of d or f bands and compounds of Pb, Bi or Po weren't tested."}, "notes": ["Masses are in electron masses, at the polar phonons' energy from each band edge, and α is the Fröhlich coupling. The model leaves out short-range forces, which can trap a carrier whatever its α.", "The remaining notes are on the crystal's structure and ground state.", "The gap in r²SCAN is typically 20 to 30% too narrow, by our tests."], "caution": "Some of these results are doubtful; see the notes after them.", "values": {"electron_frohlich_coupling": 3.51, "electron_polaron_binding_meV": 181, "electron_polaron_mass_m_e": 1.8, "hole_frohlich_coupling": 7.01, "hole_polaron_binding_meV": null, "hole_polaron_mass_m_e": null, "mean_longitudinal_polar_phonon_meV": 49}, "structure": {"cell": {"a": 6.156, "c": 4.435}, "sites": [["Na", "3f", 0.2999, 0, 0], ["Na", "3g", 0.6343, 0, 0.5], ["O", "2e", 0, 0, 0.3289], ["O", "4h", "1/3", "2/3", 0.1732]], "relaxed_in": "r²SCAN", "starting_structure": "a measured one from the Crystallography Open Database"}, "ground_state": {"method": "r²SCAN", "program": "dft", "energy_above_hull_meV_per_atom": 0, "magnetic_order": "none"}, "notes_on_the_results": {"notes": ["ε∞ is 2.36 and ε₀ is 5.29, and 1/ε∞ − 1/ε₀, as a mean over directions, is 0.234. The longitudinal polar modes that screen most lie between 38 and 54 meV.", "Electrons, at A: the conductivity mass is 0.72, and α uses ⟨√m⟩² = 0.79. Summed over the polar modes, α is 3.51, and with a mean phonon of 49 meV the length √(ħ/2mω) is 9.9 Å. The polaron is bound by 181 meV, and its mass is 1.8. With the band's anisotropy, the coupling is taken to add to the polaron's mass as α = 3.93 would in a round band. By direction and band, the masses run from about 0.40 to 1.2 or more, so one mass stands for them only roughly.", "Holes, at Γ: the conductivity mass is 3.3, and α uses ⟨√m⟩² = 3.2, over 2 bands. Summed over the polar modes, α is 7.01, and with a mean phonon of 49 meV the length √(ħ/2mω) is 5.0 Å. The polaron is bound by 398 meV, and its mass is 84. With the band's anisotropy, the coupling is taken to add to the polaron's mass as α = 7.72 would in a round band. The bands' mixing, which is left out, would make the polaron heavier. By direction and band, the masses run from about 2.0 to 7.5 or more, so one mass stands for them only roughly. The polaron's binding and mass count as no value, since so strongly coupled a carrier may well trap itself and hop, which a large polaron's model doesn't describe."]}, "run_times": {"this_property": ["r²SCAN DFPT Γ-point phonons, permittivity and Born charges with their ground state (12 atoms, 150 k-points, further k-points of its own for the field's response): 34 s on 16 vCPUs (AMD EPYC).", "r²SCAN single point with band energies, 2 runs (12 atoms, 80 k-points, bands at 42 k-points): 10 to 12 s each on 4 vCPUs (AMD EPYC).", "Together these used 11 vCPU-minutes."]}}